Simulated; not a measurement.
{"formula": "SrIrIn5", "space_group": "P4/mmm", "property": "surface energy and work function", "of": {"face": "(1 0 1)", "terminations": ["Sr, with In at 0.77 Å beneath it as cut", "In, with In at 0.46 Å and IrIn at 1.24 Å beneath it as cut"]}, "method": {"name": "r²SCAN on a slab", "program": "dft", "known_error": "In our r²SCAN tests, work functions were 0.2 eV too low on average and up to 0.7 (37 faces of 16 crystals), and five elements' mean surface energies within 21% of measurement; compounds' are untested."}, "notes": ["The surface stress is rough: in our test on one face of a metal, it went from 0.8 to 1.9 N/m with the mesh and the thickness.", "The cut breaks 16.5 In–In (2.94 to 3.34 Å), 14.1 Sr–In (3.34 Å) and 4.7 Ir–In (2.78 Å) bonds per nm², for the two new faces together.", "The slab's two sides differ, so its energy and stress are their means, and any pair of numbers is in the order of the terminations.", "The slab is bare and stoichiometric. A learned potential (PET-OMat) chose its cut and starting positions, from which r²SCAN relaxed it, with its middle held. A reconstruction may have been missed, and no other thickness was tried.", "The values leave out spin–orbit coupling."], "values": {"mean_surface_energy_J_per_m2": 0.84, "work_function_eV": [2.52, 4.08], "mean_tensile_surface_stress_averaged_over_directions_N_per_m": 1.2, "outer_atoms_move_out_from_slab_middle_A": [{"Sr": 0.04}, {"In": 0.07}]}, "structure": {"cell": {"a": 4.728, "c": 7.658}, "sites": [["Sr", "1a", 0, 0, 0], ["Ir", "1b", 0, 0, 0.5], ["In", "1c", 0.5, 0.5, 0], ["In", "4i", 0, 0.5, 0.3078]], "relaxed_in": "r²SCAN", "starting_structure": "a calculated one from the Alexandria database", "slab": {"atoms": 28, "thickness_A": 16.1, "surface_cell": {"a": 4.73, "b": 9.0, "gamma": 90.0}}}, "ground_state": {"method": "r²SCAN", "program": "dft", "energy_above_hull_meV_per_atom": 28, "magnetic_order": "none"}, "notes_on_the_results": {"notes": ["Another cut of this face gives 0.82 J/m²."]}, "run_times": {"this_property": ["The learned potential PET-OMat, first guess at the structure, which DFT may not use (7 atoms): 12 s on 4 vCPUs (AMD EPYC).", "The learned potential PET-OMat, screening and relaxations of candidate slabs, 3 runs (at most 112 atoms): from 78 s (1 face) to 5.7 min (13 faces) on 16 vCPUs (AMD EPYC), summing to 8.3 min.", "r²SCAN relaxation in a fixed cell, 5 runs (cell with vacuum): from 35 s (14 atoms, 64 k-points, 4 steps) to 4.0 min (56 atoms, 20 k-points, 7 steps) on 16 vCPUs (Intel Xeon), summing to 8.8 min.", "r²SCAN single point, 4 runs: from 26 s (7 atoms, 1,296 k-points) to 1.7 min (7 atoms, 1,428 k-points) on 4 vCPUs (Intel Xeon), summing to 4.3 min.", "r²SCAN single point, 6 runs: from 31 s (14 atoms, 672 k-points) to 2.4 min (56 atoms, 42 k-points, cell with vacuum) on 16 vCPUs (Intel Xeon), summing to 8.1 min.", "Together these used 7.0 vCPU-hours.", "These runs were for 5 cuts of its faces together."]}}